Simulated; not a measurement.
{"formula": "Mg2ZrGa", "space_group": "P4/mmm", "property": "Bader charges", "method": {"name": "r²SCAN, with Bader's analysis of the density", "program": "our DFT code", "known_error": "In our tests on over 100 crystals, our DFT code's and VASP's mean charges of an element differed by 0.01 e in the median, and by about 0.3 e at most, in perchlorates, where our DFT code's match a calculation with all the electrons."}, "notes": ["A Bader charge is not an oxidation state: in a salt it's usually smaller, and in an alloy it also counts how the atoms share the space.", "Our own script averages the atoms' charges, and gives any maximum of the density on a bond between two like atoms of a non-metal or metalloid to those atoms.", "Electrons between the atoms, as in an electride, count as an atom's unless the density has a maximum there."], "caution": "Some of these results are doubtful; see the notes after them.", "structure": {"cell": {"a": 4.165, "c": 4.484}, "sites": [["Mg", "2e", 0, 0.5, 0.5], ["Zr", "1a", 0, 0, 0], ["Ga", "1c", 0.5, 0.5, 0]], "relaxed_in": "r²SCAN", "starting_structure": "a calculated one from the Alexandria database"}, "values": {"mean_charges_e": {"Mg": null, "Zr": 0.07, "Ga": -2.23}, "mean_basin_volumes_Å3": {"Mg": 7.2, "Zr": 25.4, "Ga": 33.2}, "electrons_outside_the_atoms_per_formula_unit": null}, "ground_state": {"method": "r²SCAN", "program": "our DFT code", "energy_above_hull_meV_per_atom": 72, "magnetic_order": "none"}, "notes_on_the_results": {"notes": ["The density has maxima away from the nuclei, whose 0.63 electrons per formula unit belong to no atom.", "Some are so faint that a small change of the density could remove them. Mg has +1.39 e with them and about +1.08 without, so its charge is not settled.", "The basins leave out 6% of the cell, where the density is under 0.001 electrons per bohr³ or belongs to no atom."]}, "run_times": {"this_property": ["Our DFT code, r²SCAN single point with Bader charges (4 atoms, 2,560 k-points): 18 s on 4 vCPUs (AMD EPYC)."]}}